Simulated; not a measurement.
{"series": "Core levels of the products of the adsorption of HfCl4 on hydroxylated crystalline oxides", "what_changes": "the oxide", "about": "These values are gathered from the members' own records, and the series may have further members that aren't given here. A pair of members is compared in the methods that have both. The methods disagree on it if two put it in opposite orders, each by more than any stated margin, and it's otherwise too close to tell if one is within that margin. Signs are counted likewise. A percentage is null where the mean size is within the margin. Agreement between methods doesn't show that they're right.", "quantities": [{"quantity": "Hf 4f7/2 binding energy from the clean face's vacuum level, in eV", "methods_and_checks": ["Plane-wave PAW DFT in VASP 6.6.1, as the difference of total energies with and without a core hole, corrected on a surface for the hole's periodic images. Each functional takes the same structure, which r²SCAN+rVV10 in our DFT code relaxed, mostly from a learned potential's proposal. Each element's binding energies are tied to one measured line, so the functionals' agreement on their size shows little, and it's their changes between members that test them. The runs have a frozen core, and on our test molecules r²SCAN's 2p shifts of Al, Si, P and S were on average 6 to 7% larger than all-electron PySCF's, by up to 0.6 eV, and some metals' were off by as large a share or more. A small shift whose initial- and final-state parts nearly cancel can be off by a larger one. A member with unlike atoms of an element gives the sort that its note names. Unless the quantity names an element, that atom can be of another element from one member to the next, as the one that binds comes first. Outside metals each face has its own zero, its vacuum level, so a change of binding energy between faces includes that of their potentials, and spectra wouldn't show it as it stands. Members can differ in their site and coverage, and their own records have the known errors."], "members": [{"member": "hydroxylated bixbyite Y₂O₃(111), with 3.1 bridging OH per nm²", "note": "4f7/2 of Hf in Cl3Hf, bonded to 3 Cl, and to 3 O of the surface; its sort is unchecked against measurements", "r²SCAN": 20.24, "HSE06": 20.22, "PBEsol": 19.87}, {"member": "hydroxylated bixbyite In₂O₃(111), with 3.4 bridging OH per nm²", "note": "4f7/2 of Hf in Cl3Hf, bonded to 3 Cl, and to 3 O of the surface; its sort is unchecked against measurements", "r²SCAN": 21.11, "HSE06": 21.08, "PBEsol": 20.71}, {"member": "hydroxylated monoclinic HfO₂(-111), with 2.3 terminal OH and 2.3 bridging OH per nm²", "note": "4f7/2 of Hf in Cl3Hf, bonded to 3 Cl, and to 3 O of the surface; its sort is unchecked against measurements", "r²SCAN": 21.92, "HSE06": 21.92, "PBEsol": 21.52}], "agreement": {"margin": 0.1, "all methods": {"on_each_member's_sign": {"agree": 3, "disagree": 0}, "on_each_pair's_order": {"agree": 3, "disagree": 0}}, "HSE06 against r²SCAN": {"on_each_member's_sign": {"agree": 3, "disagree": 0}, "on_each_pair's_order": {"agree": 3, "disagree": 0}, "mean_difference": -0.0167, "mean_absolute_difference_as_percent_of_the_mean_size": 0.1, "mean_absolute_difference_in_changes_between_members_as_percent_of_their_mean_size": 1.8}, "PBEsol against r²SCAN": {"on_each_member's_sign": {"agree": 3, "disagree": 0}, "on_each_pair's_order": {"agree": 3, "disagree": 0}, "mean_difference": -0.39, "mean_absolute_difference_as_percent_of_the_mean_size": 1.8, "mean_absolute_difference_in_changes_between_members_as_percent_of_their_mean_size": 1.8}}}, {"quantity": "shift from free HfCl4's Hf bonded to 4 Cl, in eV", "methods_and_checks": ["Plane-wave PAW DFT in VASP 6.6.1, as the difference of total energies with and without a core hole, corrected on a surface for the hole's periodic images. Each functional takes the same structure, which r²SCAN+rVV10 in our DFT code relaxed, mostly from a learned potential's proposal. Each element's binding energies are tied to one measured line, so the functionals' agreement on their size shows little, and it's their changes between members that test them. The runs have a frozen core, and on our test molecules r²SCAN's 2p shifts of Al, Si, P and S were on average 6 to 7% larger than all-electron PySCF's, by up to 0.6 eV, and some metals' were off by as large a share or more. A small shift whose initial- and final-state parts nearly cancel can be off by a larger one. A member with unlike atoms of an element gives the sort that its note names. Unless the quantity names an element, that atom can be of another element from one member to the next, as the one that binds comes first. Outside metals each face has its own zero, its vacuum level, so a change of binding energy between faces includes that of their potentials, and spectra wouldn't show it as it stands. Members can differ in their site and coverage, and their own records have the known errors."], "members": [{"member": "hydroxylated bixbyite Y₂O₃(111), with 3.1 bridging OH per nm²", "note": "4f7/2 of Hf in Cl3Hf, bonded to 3 Cl, and to 3 O of the surface; counted from free HfCl4's Hf bonded to 4 Cl; its sort is unchecked against measurements", "r²SCAN": -4.03, "HSE06": -4.05, "PBEsol": -4.02}, {"member": "hydroxylated bixbyite In₂O₃(111), with 3.4 bridging OH per nm²", "note": "4f7/2 of Hf in Cl3Hf, bonded to 3 Cl, and to 3 O of the surface; counted from free HfCl4's Hf bonded to 4 Cl; its sort is unchecked against measurements", "r²SCAN": -3.16, "HSE06": -3.18, "PBEsol": -3.17}, {"member": "hydroxylated monoclinic HfO₂(-111), with 2.3 terminal OH and 2.3 bridging OH per nm²", "note": "4f7/2 of Hf in Cl3Hf, bonded to 3 Cl, and to 3 O of the surface; counted from free HfCl4's Hf bonded to 4 Cl; its sort is unchecked against measurements", "r²SCAN": -2.35, "HSE06": -2.35, "PBEsol": -2.37}], "agreement": {"margin": 0.1, "all methods": {"on_each_member's_sign": {"agree": 3, "disagree": 0}, "on_each_pair's_order": {"agree": 3, "disagree": 0}}, "HSE06 against r²SCAN": {"on_each_member's_sign": {"agree": 3, "disagree": 0}, "on_each_pair's_order": {"agree": 3, "disagree": 0}, "mean_difference": -0.0133, "mean_absolute_difference_as_percent_of_the_mean_size": 0.4, "mean_absolute_difference_in_changes_between_members_as_percent_of_their_mean_size": 1.2}, "PBEsol against r²SCAN": {"on_each_member's_sign": {"agree": 3, "disagree": 0}, "on_each_pair's_order": {"agree": 3, "disagree": 0}, "mean_difference": -0.00667, "mean_absolute_difference_as_percent_of_the_mean_size": 0.4, "mean_absolute_difference_in_changes_between_members_as_percent_of_their_mean_size": 1.8}}}, {"quantity": "Cl 2p3/2 binding energy from the clean face's vacuum level, in eV", "methods_and_checks": ["Plane-wave PAW DFT in VASP 6.6.1, as the difference of total energies with and without a core hole, corrected on a surface for the hole's periodic images. Each functional takes the same structure, which r²SCAN+rVV10 in our DFT code relaxed, mostly from a learned potential's proposal. Each element's binding energies are tied to one measured line, so the functionals' agreement on their size shows little, and it's their changes between members that test them. The runs have a frozen core, and on our test molecules r²SCAN's 2p shifts of Al, Si, P and S were on average 6 to 7% larger than all-electron PySCF's, by up to 0.6 eV, and some metals' were off by as large a share or more. A small shift whose initial- and final-state parts nearly cancel can be off by a larger one. A member with unlike atoms of an element gives the sort that its note names. Unless the quantity names an element, that atom can be of another element from one member to the next, as the one that binds comes first. Outside metals each face has its own zero, its vacuum level, so a change of binding energy between faces includes that of their potentials, and spectra wouldn't show it as it stands. Members can differ in their site and coverage, and their own records have the known errors."], "members": [{"member": "hydroxylated bixbyite Y₂O₃(111), with 3.1 bridging OH per nm²", "note": "2p3/2 of Cl, bonded to 3 Y of the surface; its sort is unchecked against measurements", "r²SCAN": 202.03, "HSE06": 201.98, "PBEsol": 202.09}, {"member": "hydroxylated bixbyite In₂O₃(111), with 3.4 bridging OH per nm²", "note": "2p3/2 of Cl, bonded to In of the surface; its sort is unchecked against measurements", "r²SCAN": 202.05, "HSE06": 202.01, "PBEsol": 202.1}, {"member": "hydroxylated monoclinic HfO₂(-111), with 2.3 terminal OH and 2.3 bridging OH per nm²", "note": "2p3/2 of Cl, bonded to Hf of the surface; its sort is unchecked against measurements", "r²SCAN": 202.56, "HSE06": 202.53, "PBEsol": 202.65}], "agreement": {"margin": 0.1, "all methods": {"on_each_member's_sign": {"agree": 3, "disagree": 0}, "on_each_pair's_order": {"agree": 2, "disagree": 0, "too_close_to_tell": 1}}, "HSE06 against r²SCAN": {"on_each_member's_sign": {"agree": 3, "disagree": 0}, "on_each_pair's_order": {"agree": 2, "disagree": 0, "too_close_to_tell": 1}, "mean_difference": -0.04, "mean_absolute_difference_as_percent_of_the_mean_size": 0.0, "mean_absolute_difference_in_changes_between_members_as_percent_of_their_mean_size": 3.8}, "PBEsol against r²SCAN": {"on_each_member's_sign": {"agree": 3, "disagree": 0}, "on_each_pair's_order": {"agree": 2, "disagree": 0, "too_close_to_tell": 1}, "mean_difference": 0.0667, "mean_absolute_difference_as_percent_of_the_mean_size": 0.0, "mean_absolute_difference_in_changes_between_members_as_percent_of_their_mean_size": 7.5}}}, {"quantity": "shift from free HfCl4's Cl bonded to Hf, in eV", "methods_and_checks": ["Plane-wave PAW DFT in VASP 6.6.1, as the difference of total energies with and without a core hole, corrected on a surface for the hole's periodic images. Each functional takes the same structure, which r²SCAN+rVV10 in our DFT code relaxed, mostly from a learned potential's proposal. Each element's binding energies are tied to one measured line, so the functionals' agreement on their size shows little, and it's their changes between members that test them. The runs have a frozen core, and on our test molecules r²SCAN's 2p shifts of Al, Si, P and S were on average 6 to 7% larger than all-electron PySCF's, by up to 0.6 eV, and some metals' were off by as large a share or more. A small shift whose initial- and final-state parts nearly cancel can be off by a larger one. A member with unlike atoms of an element gives the sort that its note names. Unless the quantity names an element, that atom can be of another element from one member to the next, as the one that binds comes first. Outside metals each face has its own zero, its vacuum level, so a change of binding energy between faces includes that of their potentials, and spectra wouldn't show it as it stands. Members can differ in their site and coverage, and their own records have the known errors."], "members": [{"member": "hydroxylated bixbyite Y₂O₃(111), with 3.1 bridging OH per nm²", "note": "2p3/2 of Cl, bonded to 3 Y of the surface; counted from free HfCl4's Cl bonded to Hf; its sort is unchecked against measurements", "r²SCAN": -4.1, "HSE06": -4.17, "PBEsol": -4.04}, {"member": "hydroxylated bixbyite In₂O₃(111), with 3.4 bridging OH per nm²", "note": "2p3/2 of Cl, bonded to In of the surface; counted from free HfCl4's Cl bonded to Hf; its sort is unchecked against measurements", "r²SCAN": -4.08, "HSE06": -4.14, "PBEsol": -4.04}, {"member": "hydroxylated monoclinic HfO₂(-111), with 2.3 terminal OH and 2.3 bridging OH per nm²", "note": "2p3/2 of Cl, bonded to Hf of the surface; counted from free HfCl4's Cl bonded to Hf; its sort is unchecked against measurements", "r²SCAN": -3.57, "HSE06": -3.62, "PBEsol": -3.49}], "agreement": {"margin": 0.1, "all methods": {"on_each_member's_sign": {"agree": 3, "disagree": 0}, "on_each_pair's_order": {"agree": 2, "disagree": 0, "too_close_to_tell": 1}}, "HSE06 against r²SCAN": {"on_each_member's_sign": {"agree": 3, "disagree": 0}, "on_each_pair's_order": {"agree": 2, "disagree": 0, "too_close_to_tell": 1}, "mean_difference": -0.06, "mean_absolute_difference_as_percent_of_the_mean_size": 1.5, "mean_absolute_difference_in_changes_between_members_as_percent_of_their_mean_size": 3.8}, "PBEsol against r²SCAN": {"on_each_member's_sign": {"agree": 3, "disagree": 0}, "on_each_pair's_order": {"agree": 2, "disagree": 0, "too_close_to_tell": 1}, "mean_difference": 0.06, "mean_absolute_difference_as_percent_of_the_mean_size": 1.5, "mean_absolute_difference_in_changes_between_members_as_percent_of_their_mean_size": 7.5}}}, {"quantity": "shift from the substrate's own line, of a surface atom that the species has changed, in eV", "methods_and_checks": ["Plane-wave PAW DFT in VASP 6.6.1, as the difference of total energies with and without a core hole, corrected on a surface for the hole's periodic images. Each functional takes the same structure, which r²SCAN+rVV10 in our DFT code relaxed, mostly from a learned potential's proposal. Each element's binding energies are tied to one measured line, so the functionals' agreement on their size shows little, and it's their changes between members that test them. The runs have a frozen core, and on our test molecules r²SCAN's 2p shifts of Al, Si, P and S were on average 6 to 7% larger than all-electron PySCF's, by up to 0.6 eV, and some metals' were off by as large a share or more. A small shift whose initial- and final-state parts nearly cancel can be off by a larger one. A member with unlike atoms of an element gives the sort that its note names. Unless the quantity names an element, that atom can be of another element from one member to the next, as the one that binds comes first. Outside metals each face has its own zero, its vacuum level, so a change of binding energy between faces includes that of their potentials, and spectra wouldn't show it as it stands. Members can differ in their site and coverage, and their own records have the known errors."], "members": [{"member": "hydroxylated bixbyite Y₂O₃(111), with 3.1 bridging OH per nm²", "note": "3d5/2 of surface Y bonded to 5 O, and to Cl of the species; its sort is unchecked against measurements", "r²SCAN": 0.14, "HSE06": 0.16, "PBEsol": 0.09}, {"member": "hydroxylated bixbyite In₂O₃(111), with 3.4 bridging OH per nm²", "note": "3d5/2 of surface In bonded to 4 O, and to Cl of the species; its sort is unchecked against measurements", "r²SCAN": 0.55, "HSE06": 0.54, "PBEsol": 0.49}, {"member": "hydroxylated monoclinic HfO₂(-111), with 2.3 terminal OH and 2.3 bridging OH per nm²", "note": "4f7/2 of surface Hf bonded to 6 O, and to Cl of the species; its sort is unchecked against measurements", "r²SCAN": 0.1, "HSE06": 0.11, "PBEsol": 0.08}], "agreement": {"margin": 0.1, "all methods": {"on_each_member's_sign": {"agree": 1, "disagree": 0, "too_close_to_tell": 2}, "on_each_pair's_order": {"agree": 2, "disagree": 0, "too_close_to_tell": 1}}, "HSE06 against r²SCAN": {"on_each_member's_sign": {"agree": 2, "disagree": 0, "too_close_to_tell": 1}, "on_each_pair's_order": {"agree": 2, "disagree": 0, "too_close_to_tell": 1}, "mean_difference": 0.00667, "mean_absolute_difference_as_percent_of_the_mean_size": 5.1, "mean_absolute_difference_in_changes_between_members_as_percent_of_their_mean_size": 6.7}, "PBEsol against r²SCAN": {"on_each_member's_sign": {"agree": 1, "disagree": 0, "too_close_to_tell": 2}, "on_each_pair's_order": {"agree": 2, "disagree": 0, "too_close_to_tell": 1}, "mean_difference": -0.0433, "mean_absolute_difference_as_percent_of_the_mean_size": 16.5, "mean_absolute_difference_in_changes_between_members_as_percent_of_their_mean_size": 8.9}}}]}